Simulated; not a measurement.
{"formula": "CaCoN", "space_group": "P4/mmm", "property": "electric field gradients and quadrupole couplings", "method": {"name": "r²SCAN", "program": "dft", "known_error": "In our tests on 74 crystals, none a known magnet or with a U, 83 quadrupole couplings lay typically 10% from the measured ones, but small ones can be far off, and in four salts with nearly degenerate d orbitals Fe's Mössbauer splittings were mostly 1.6 to 3 times too large."}, "notes": ["The gradients are for atoms at rest. Vzz is the tensor's principal value of largest size. A coupling is the size of eQVzz/h, for the isotope's tabulated quadrupole moment Q (Stone, IAEA, INDC(NDS)-0833, 2021).", "The gradients are those of the magnetic state, whose order, uneven filling of the orbitals or slight distortion can give a site a gradient or an asymmetry that the structure's symmetry forbids. Where it makes a site's atoms differ, the largest is given. An NQR line leaves out the hyperfine field of that order, which would split it.", "The remaining notes are on the crystal's structure and ground state.", "r²SCAN can choose the wrong magnetic order, or give one to a crystal that really has none."], "caution": "The crystal's structure or ground state is in some doubt; see the notes after the results.", "values": {"sites": {"Ca": {"Vzz_1e21_V_per_m2": 5.26, "asymmetry": 0.0, "isotope": "43Ca", "quadrupole_coupling_size_MHz": 5.19, "highest_NQR_line_MHz": 1.11}, "Co": {"Vzz_1e21_V_per_m2": 0.59, "asymmetry": 0.0, "Vzz_axis": "along c (towards a neighbouring N)", "isotope": "59Co", "quadrupole_coupling_size_MHz": 5.96, "highest_NQR_line_MHz": 1.28}, "N": {"Vzz_1e21_V_per_m2": -2.49, "asymmetry": 0.0, "isotope": "14N", "quadrupole_coupling_size_MHz": 1.23, "highest_NQR_line_MHz": 0.923}}}, "structure": {"cell": {"a": 3.574, "c": 3.528}, "sites": [["Ca", "1a", 0, 0, 0], ["Co", "1d", 0.5, 0.5, 0.5], ["N", "1c", 0.5, 0.5, 0]], "relaxed_in": "r²SCAN", "starting_structure": "a calculated one from the Alexandria database"}, "ground_state": {"method": "r²SCAN", "program": "dft", "energy_above_hull_meV_per_atom": 23, "magnetic_order": "antiferromagnetic"}, "notes_on_the_results": {"notes": ["By Löwdin's projections, Co's d orbitals hold 7.68 electrons, and dxy + dx²−y² − (dxz + dyz)/2 − dz² is +1.02, with z along the axis of Vzz. These counts move charge from anions to cations, so they compare only between sites with like neighbours, and to about 0.03 electron. A positive imbalance makes Vzz more positive, but uneven p orbitals, which aren't counted, often outweigh it.", "The remaining notes are on the crystal's structure and ground state.", "The crystal lies 23 meV per atom above another structure of this formula, one built by analogy with a form of CaNiN, in space group P4_2/mmc.", "Calculated moments can open a gap as narrow as this crystal's in one that is really a metal, as r²SCAN's do in TaSe₂, though a real gap may also be wider."]}, "run_times": {"this_property": ["r²SCAN single point with electric field gradients (6 atoms, 432 k-points, spin-polarised): 14 s on 4 vCPUs (AMD EPYC).", "r²SCAN single point (6 atoms, 432 k-points, spin-polarised): 15 s on 4 vCPUs (AMD EPYC).", "Together these used 1.9 vCPU-minutes."]}}